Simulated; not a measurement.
{"material": "amorphous SiO₂/largely crystalline HfO₂ with an oxide layer of 75% Lu and 25% Ho", "family": "dipole layers between amorphous silica and largely crystalline hafnia", "design": {"dopant": "Ho", "codopant": "Lu", "share": 75}, "added_cations_1e14_per_cm2": {"Ho": 1.81, "Lu": 5.44}, "method": "Learned potentials made this structure. NEP89 quenched the two films, and PET-MAD relaxed them, and then, with every mass set to 25 u, melted the middle of the stack at 5000 K, held it at 3200 K for 4.5 ps, cooled it to 1400 K in 9 ps and then to 100 K, and relaxed it. r²SCAN in our DFT code at 500 eV (PAW, Γ point, dipole correction) then relaxed it for up to 12 steps, towards 0.12 eV/Å. Atoms tagged 0 stayed where the potentials put them, and those tagged 2 moved as one body. The undoped stacks' and crystalline oxides' values were calculated beforehand in our DFT code, with the same PAW files. A threshold shift is the vacuum step of a blank, which is the same stack with a layer of HfO₂, less this stack's. The learned potential is poor for open 4f shells, so it melted Y in place of Ho, and only the DFT relaxation tells the two apart. There Ho is trivalent, with its 4f electrons held in the core, so their levels are left out of the gap.", "check_against_measurements": "This method missed its check: for six elements, differences between mean shifts were 0.32 V off, where 0.25 was allowed and predicting no change gives 0.44. That supports a large change's direction, and not its size. The other quantities are unchecked. No measured shift was compared for Ho. No measured shift was compared for Lu.", "limits": "There is no silicon channel, gate metal or fixed charge, and the layer was put at the interface by hand. The potentials have no explicit long-range electrostatics. PET-MAD's energies favour large dipoles more than r²SCAN's do, so it probably exaggerates differences between layers. The slab's free faces can set its gap. The melt's height is fixed by an assumed volume for each oxide, which the added thickness mostly repeats.", "note": "This is one small glass. Its step scatters from glass to glass by 0.6 to 1.2 V, depending on the layer, so only the mean of many is a prediction. A state's shares are as our DFT code divides it among the atoms, and another division would give other shares.", "caution": "Some of these results are doubtful; see the notes after them.", "zero_of_the_shifts": "The blank only adds HfO₂ to HfO₂, which should shift nothing, yet its vacuum step lies 0.26 ± 0.05 V from that of the stack with no layer, for an unknown cause. So the zero of these shifts is unsure by about that much, and those from the blank were mostly more negative than the measured ones. This layer's mean shift is negative from the blank and positive from the stack with no layer, so the calculation doesn't show which way it moves a threshold.", "threshold_shift_of_all_cells_V": {"mean": -0.136, "standard_error": 0.077, "cells": 128, "mean_from_the_stack_with_no_layer": 0.129}, "r2SCAN": {"vacuum_step_hafnia_less_silica_eV": -1.129, "slab_gap_eV": 4.007, "highest_filled_state_shares": {"Si": 0.0, "O": 0.91, "Hf": 0.04, "Lu": 0.05, "Ho": 0.0}, "lowest_empty_state_shares": {"Si": 0.0, "O": 0.39, "Hf": 0.6, "Lu": 0.0, "Ho": 0.0}, "threshold_shift_V": -0.737, "largest_force_left_eV_per_angstrom": 0.05, "dopants": {"Ho": {"effective_coordination_number": 5.13, "oxygen_bond_angstrom": 2.228, "share_of_its_oxygens_on_Si": 0.5, "share_of_its_oxygens_on_Hf": 0.5}, "Lu": {"effective_coordination_number": 5.41, "oxygen_bond_angstrom": 2.234, "share_of_its_oxygens_on_Si": 0.59, "share_of_its_oxygens_on_Hf": 0.41}}, "Si_O_Si_bridges": 41, "oxygens_on_one_Si": 14, "O_O_bonds": 0}, "structure_from_the_learned_potentials": {"cell_angstrom": [10.5, 10.5, 29.0], "elements": "Si O O O O Si O Si O O O O O O O O Si O O O O Si Si O Si Si Si Si O O O O O O O O O Si O O O Si Si O O O Si O Si Si Si Si O O Si O O O O O O O Si Si O O Si Si O Si O O O O O O O Hf O O O O O O Hf Hf Hf Hf Hf Hf Hf O O Hf Hf Hf Hf Hf Hf Hf Hf Hf Hf O O O O O Hf O O O Hf O O Hf O O O O O O O O O O O O O Hf O O Hf O O O O O Hf O O O O O O O O Lu O O O O O Lu O O Ho Lu Ho Lu Lu O O Lu", "tags": "00000110011001011111111110001000100000011011111001110100100101001111111022111212111212111222212111111221221221112122111222122212221122221112211211111111111111111111", "positions_angstrom": [[9.438, 1.567, 7.474], [3.667, 6.087, 7.633], [10.252, 8.343, 5.854], [7.912, 2.169, 7.627], [0.241, 3.894, 8.755], [8.117, 1.492, 13.086], [6.769, 4.295, 13.781], [0.986, 3.529, 7.382], [6.335, 0.138, 7.388], [5.715, 2.808, 16.189], [7.262, 1.563, 11.73], [3.45, 8.221, 9.157], [4.907, 9.695, 5.497], [0.3, 0.671, 11.547], [9.073, 8.654, 8.353], [3.234, 5.672, 11.444], [1.733, 5.56, 12.045], [5.245, 3.152, 11.692], [6.034, 9.626, 13.136], [3.262, 10.062, 13.018], [1.114, 4.038, 12.528], [4.541, 6.611, 11.266], [9.938, 4.011, 12.551], [0.882, 5.824, 10.673], [10.247, 5.037, 9.808], [6.342, 1.71, 7.744], [2.511, 9.424, 8.567], [1.383, 8.343, 6.057], [1.568, 6.572, 13.274], [2.467, 2.821, 7.504], [5.47, 8.047, 7.437], [5.261, 2.635, 6.928], [2.846, 10.294, 15.71], [9.355, 0.16, 6.693], [1.267, 4.969, 6.708], [10.402, 2.577, 6.618], [9.43, 6.233, 9.094], [3.481, 10.419, 5.908], [10.253, 1.352, 8.868], [1.839, 10.402, 9.624], [5.185, 6.546, 9.764], [2.72, 5.62, 6.387], [5.358, 4.211, 12.973], [8.055, 7.55, 13.878], [6.002, 1.942, 9.356], [4.356, 8.111, 11.849], [4.248, 9.611, 16.172], [7.583, 8.795, 6.108], [6.082, 9.27, 6.573], [5.819, 1.771, 10.97], [4.682, 9.762, 12.311], [9.247, 7.827, 9.716], [2.229, 6.995, 5.623], [0.528, 9.066, 13.621], [9.071, 9.065, 6.764], [2.196, 9.582, 5.338], [7.295, 1.338, 14.499], [1.453, 8.596, 7.663], [3.56, 4.339, 5.72], [5.597, 5.744, 12.185], [3.37, 10.364, 7.549], [8.193, 7.546, 10.867], [4.518, 7.212, 8.446], [3.714, 2.834, 6.407], [9.462, 5.288, 13.414], [10.254, 9.06, 10.297], [0.081, 0.023, 13.051], [5.793, 1.558, 15.148], [5.584, 0.094, 15.929], [0.276, 0.114, 10.008], [4.91, 0.427, 11.155], [3.457, 1.497, 5.477], [0.372, 9.898, 21.635], [3.877, 2.124, 21.843], [7.71, 6.517, 18.668], [9.169, 0.879, 19.656], [4.531, 8.298, 15.276], [7.375, 0.652, 23.224], [5.64, 3.489, 20.025], [7.371, 9.898, 21.637], [3.972, 3.678, 18.082], [5.49, 6.038, 19.676], [2.166, 3.499, 19.96], [5.623, 7.059, 23.655], [7.243, 4.871, 19.622], [3.875, 0.65, 23.223], [9.136, 2.402, 18.006], [7.387, 10.094, 19.429], [1.896, 7.455, 18.218], [2.124, 8.489, 22.12], [9.124, 3.242, 22.14], [9.122, 4.616, 23.609], [2.125, 1.802, 23.659], [9.063, 7.722, 17.689], [5.624, 8.489, 22.119], [0.314, 10.277, 19.529], [2.179, 2.309, 18.076], [5.692, 2.228, 18.354], [5.705, 7.295, 18.09], [3.785, 4.983, 19.576], [3.922, 10.176, 19.5], [7.373, 5.908, 23.234], [3.873, 5.909, 23.234], [5.612, 8.718, 19.91], [9.123, 7.058, 23.655], [5.622, 9.863, 23.587], [7.184, 8.782, 17.733], [2.122, 4.616, 23.608], [5.625, 3.241, 22.14], [1.494, 7.783, 15.991], [7.334, 3.699, 18.039], [0.47, 3.56, 18.066], [0.373, 5.908, 23.233], [2.549, 2.892, 16.096], [3.872, 4.649, 21.654], [0.374, 0.652, 23.223], [5.668, 0.759, 19.812], [7.383, 1.118, 17.965], [0.418, 1.071, 17.66], [0.373, 4.65, 21.653], [5.623, 4.617, 23.608], [7.374, 4.651, 21.653], [2.265, 8.71, 19.829], [0.374, 2.127, 21.844], [9.126, 9.861, 23.588], [2.122, 7.058, 23.653], [5.934, 5.821, 16.645], [3.874, 7.372, 21.838], [0.373, 7.372, 21.836], [9.124, 8.488, 22.12], [9.23, 8.909, 15.905], [9.113, 3.851, 19.93], [2.126, 3.241, 22.14], [9.125, 1.801, 23.662], [7.373, 7.372, 21.837], [7.376, 2.126, 21.845], [2.101, 0.781, 19.613], [0.102, 6.466, 18.46], [0.479, 4.808, 19.57], [5.627, 1.801, 23.662], [2.125, 9.864, 23.588], [2.113, 6.059, 19.801], [9.056, 8.789, 19.868], [3.869, 9.897, 21.635], [4.048, 4.286, 13.934], [9.362, 4.312, 11.016], [3.962, 1.146, 17.999], [10.075, 7.146, 14.625], [8.919, 0.054, 13.226], [3.62, 6.332, 17.794], [0.374, 8.961, 18.0], [0.733, 1.012, 14.153], [8.958, 2.926, 16.186], [7.679, 4.565, 15.891], [9.016, 6.25, 16.265], [9.236, 2.664, 13.068], [2.688, 2.042, 14.156], [4.178, 4.618, 16.156], [0.622, 10.046, 16.028], [7.329, 9.316, 14.713], [2.668, 8.297, 14.113], [4.766, 1.708, 13.974], [4.173, 9.006, 17.726], [7.738, 6.22, 12.401]]}, "structure_after_r2SCAN": {"cell_angstrom": [10.5, 10.5, 29.0], "elements": "Si O O O O Si O Si O O O O O O O O Si O O O O Si Si O Si Si Si Si O O O O O O O O O Si O O O Si Si O O O Si O Si Si Si Si O O Si O O O O O O O Si Si O O Si Si O Si O O O O O O O Hf O O O O O O Hf Hf Hf Hf Hf Hf Hf O O Hf Hf Hf Hf Hf Hf Hf Hf Hf Hf O O O O O Hf O O O Hf O O Hf O O O O O O O O O O O O O Hf O O Hf O O O O O Hf O O O O O O O O Lu O O O O O Lu O O Ho Lu Ho Lu Lu O O Lu", "tags": "00000110011001011111111110001000100000011011111001110100100101001111111022111212111212111222212111111221221221112122111222122212221122221112211211111111111111111111", "positions_angstrom": [[9.438, 1.567, 7.474], [3.667, 6.087, 7.633], [10.252, 8.343, 5.854], [7.912, 2.169, 7.627], [0.241, 3.894, 8.755], [8.258, 1.428, 12.951], [6.916, 4.235, 13.569], [0.986, 3.529, 7.382], [6.335, 0.138, 7.388], [5.892, 2.83, 15.947], [7.382, 1.538, 11.612], [3.45, 8.221, 9.157], [4.907, 9.695, 5.497], [0.385, 0.738, 11.464], [9.073, 8.654, 8.353], [3.33, 5.647, 11.332], [1.829, 5.528, 11.917], [5.338, 3.144, 11.538], [6.213, 9.607, 13.032], [3.425, 10.121, 12.905], [1.208, 4.027, 12.394], [4.63, 6.601, 11.219], [10.045, 3.979, 12.517], [0.97, 5.838, 10.565], [10.276, 5.059, 9.782], [6.342, 1.71, 7.744], [2.511, 9.424, 8.567], [1.383, 8.343, 6.057], [1.655, 6.548, 13.135], [2.467, 2.821, 7.504], [5.47, 8.047, 7.437], [5.261, 2.635, 6.928], [3.014, 10.382, 15.505], [9.355, 0.16, 6.693], [1.267, 4.969, 6.708], [10.402, 2.577, 6.618], [9.43, 6.233, 9.094], [3.481, 10.419, 5.908], [10.253, 1.352, 8.868], [1.856, 10.417, 9.601], [5.26, 6.568, 9.72], [2.72, 5.62, 6.387], [5.478, 4.17, 12.816], [8.179, 7.471, 13.809], [6.02, 1.96, 9.312], [4.423, 8.083, 11.849], [4.39, 9.652, 15.953], [7.583, 8.795, 6.108], [6.082, 9.27, 6.573], [5.919, 1.738, 10.905], [4.851, 9.758, 12.238], [9.264, 7.836, 9.709], [2.229, 6.995, 5.623], [0.722, 9.081, 13.435], [9.071, 9.065, 6.764], [2.196, 9.582, 5.338], [7.476, 1.313, 14.373], [1.453, 8.596, 7.663], [3.56, 4.339, 5.72], [5.699, 5.728, 12.094], [3.37, 10.364, 7.549], [8.215, 7.557, 10.856], [4.518, 7.212, 8.446], [3.714, 2.834, 6.407], [9.556, 5.188, 13.472], [10.277, 9.076, 10.277], [0.21, 0.038, 12.932], [5.964, 1.562, 14.938], [5.715, 0.126, 15.742], [0.294, 0.128, 9.966], [5.06, 0.364, 11.038], [3.457, 1.497, 5.477], [0.622, 9.972, 21.326], [4.126, 2.198, 21.534], [7.91, 6.621, 18.425], [9.374, 0.947, 19.385], [4.68, 8.336, 15.064], [7.625, 0.726, 22.915], [5.898, 3.556, 19.727], [7.621, 9.972, 21.328], [4.209, 3.697, 17.823], [5.716, 6.091, 19.361], [2.403, 3.563, 19.669], [5.873, 7.133, 23.346], [7.476, 4.93, 19.314], [4.124, 0.724, 22.914], [9.377, 2.467, 17.717], [7.595, 10.154, 19.11], [2.154, 7.523, 17.958], [2.373, 8.563, 21.811], [9.374, 3.316, 21.83], [9.372, 4.69, 23.3], [2.375, 1.876, 23.35], [9.308, 7.768, 17.474], [5.874, 8.563, 21.81], [0.532, 10.365, 19.245], [2.409, 2.352, 17.816], [5.928, 2.28, 18.073], [5.929, 7.325, 17.762], [4.022, 5.037, 19.282], [4.146, 10.239, 19.225], [7.623, 5.982, 22.925], [4.123, 5.983, 22.925], [5.876, 8.79, 19.588], [9.373, 7.132, 23.346], [5.872, 9.937, 23.278], [7.357, 8.823, 17.312], [2.371, 4.69, 23.299], [5.874, 3.315, 21.831], [1.704, 7.823, 15.763], [7.571, 3.764, 17.727], [0.722, 3.627, 17.765], [0.623, 5.982, 22.924], [2.777, 2.886, 15.858], [4.121, 4.723, 21.346], [0.624, 0.726, 22.914], [5.914, 0.825, 19.529], [7.618, 1.16, 17.654], [0.628, 1.119, 17.405], [0.622, 4.724, 21.344], [5.873, 4.691, 23.299], [7.624, 4.724, 21.344], [2.516, 8.774, 19.573], [0.624, 2.201, 21.535], [9.376, 9.935, 23.279], [2.372, 7.132, 23.344], [6.188, 5.856, 16.343], [4.124, 7.446, 21.529], [0.622, 7.446, 21.527], [9.374, 8.562, 21.811], [9.47, 8.922, 15.694], [9.356, 3.92, 19.618], [2.375, 3.315, 21.831], [9.374, 1.875, 23.352], [7.623, 7.446, 21.528], [7.625, 2.2, 21.536], [2.326, 0.846, 19.346], [0.347, 6.548, 18.231], [0.722, 4.868, 19.269], [5.876, 1.875, 23.353], [2.374, 9.937, 23.279], [2.365, 6.121, 19.51], [9.268, 8.853, 19.535], [4.119, 9.971, 21.326], [4.166, 4.267, 13.751], [9.401, 4.404, 11.032], [4.195, 1.184, 17.742], [10.275, 7.152, 14.451], [9.059, -0.004, 13.094], [3.843, 6.344, 17.476], [0.637, 9.019, 17.759], [0.873, 1.022, 14.028], [9.222, 2.975, 15.9], [7.965, 4.623, 15.593], [9.291, 6.264, 16.114], [9.381, 2.591, 12.923], [2.875, 1.939, 13.996], [4.399, 4.639, 15.916], [0.826, 10.066, 15.815], [7.474, 9.242, 14.685], [2.822, 8.286, 13.875], [4.974, 1.715, 13.732], [4.295, 9.019, 17.486], [7.85, 6.135, 12.333]]}, "notes_on_the_results": {"known_limit": "Where our DFT code holds a lanthanide's 4f shell in the core, it uses pslibrary's PAW files with an added f projector. That projector was set by agreement with VASP, so a repeat in VASP isn't wholly independent. "}, "run_times": ["melt and quench of 2 cells with the learned potential PET-MAD, 64 runs (164 atoms): 2,231 to 6,120 s each on 4 vCPUs (AMD EPYC, Intel Xeon).", "r²SCAN relaxation in our DFT code, 128 runs (164 atoms): 119 to 1,340 s each on 16 vCPUs (AMD EPYC, Intel Xeon).", "HSE06 single point in our DFT code, 4 runs (164 atoms): 562 to 1,025 s each on 16 vCPUs (AMD EPYC, Intel Xeon)."]}